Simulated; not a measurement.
{"formula": "Ta2Ru3Sn2", "space_group": "R3m", "property": "electric field gradients and quadrupole couplings", "method": {"name": "r²SCAN", "program": "dft", "known_error": "In our tests on 74 crystals, 83 quadrupole couplings of various elements lay typically 10% from the measured ones, and within 25% four times in five, though small ones can be far off."}, "notes": ["The gradients are for atoms at rest. Vzz is the tensor's principal value of largest size. A coupling is the size of eQVzz/h, for the isotope's tabulated quadrupole moment Q (Stone, IAEA, INDC(NDS)-0833, 2021). A site's number counts its element's sites in the structure's order.", "Spin–orbit coupling is left out, which can move the gradients at and beside Ta and Sn. In our tests it moved some heavy elements' by next to nothing, and Bi's in Bi₂Se₃ by over half.", "The remaining notes are on the crystal's structure and ground state.", "In an intermetallic compound, boride, carbide or silicide of a transition metal, the gap in r²SCAN can be too wide as well as too narrow."], "structure": {"cell": {"a": 4.431, "c": 21.524}, "sites": [["Ta", "3a", 0, 0, 0], ["Ta", "3a", 0, 0, 0.4939], ["Ru", "3a", 0, 0, 0.1239], ["Ru", "3a", 0, 0, 0.6198], ["Ru", "3a", 0, 0, 0.8724], ["Sn", "3a", 0, 0, 0.254], ["Sn", "3a", 0, 0, 0.743]], "relaxed_in": "r²SCAN", "starting_structure": "a calculated one from the Open Quantum Materials Database"}, "values": {"sites": {"Ta1": {"Vzz_1e21_V_per_m2": -29.3, "asymmetry": 0.0, "isotope": "181Ta", "quadrupole_coupling_size_MHz": 2248, "highest_NQR_line_MHz": 482}, "Ta2": {"Vzz_1e21_V_per_m2": 25.0, "asymmetry": 0.0, "isotope": "181Ta", "quadrupole_coupling_size_MHz": 1919, "highest_NQR_line_MHz": 411}, "Ru1": {"Vzz_1e21_V_per_m2": 2.96, "asymmetry": 0.0, "Vzz_axis": "along c (along its bonds to Sn and Ta)", "isotope": "101Ru", "quadrupole_coupling_size_MHz": 33.0, "highest_NQR_line_MHz": 9.89}, "Ru2": {"Vzz_1e21_V_per_m2": -1.22, "asymmetry": 0.0, "Vzz_axis": "along c (along its bonds to Sn and Ta)", "isotope": "101Ru", "quadrupole_coupling_size_MHz": 13.6, "highest_NQR_line_MHz": 4.08}, "Ru3": {"Vzz_1e21_V_per_m2": -0.9, "asymmetry": 0.0, "Vzz_axis": "along c (along its bonds to Sn and Ta)", "isotope": "101Ru", "quadrupole_coupling_size_MHz": 10.1, "highest_NQR_line_MHz": 3.02}, "Sn1": {"Vzz_1e21_V_per_m2": 10.2, "asymmetry": 0.0}, "Sn2": {"Vzz_1e21_V_per_m2": -5.86, "asymmetry": 0.0}}}, "ground_state": {"method": "r²SCAN", "program": "dft", "energy_above_hull_meV_per_atom": 0, "magnetic_order": "none"}, "notes_on_the_results": {"notes": ["By Löwdin's projections, Ru1's d orbitals hold 7.50 electrons, and dxy + dx²−y² − (dxz + dyz)/2 − dz² is +0.07, with z along the axis of Vzz; Ru2's d orbitals hold 7.52 electrons, and dxy + dx²−y² − (dxz + dyz)/2 − dz² is −0.01, with z along the axis of Vzz; Ru3's d orbitals hold 7.49 electrons, and dxy + dx²−y² − (dxz + dyz)/2 − dz² is −0.03, with z along the axis of Vzz. These counts move charge from anions to cations, so they compare only between sites with like neighbours, and to about 0.03 electron. A positive imbalance makes Vzz more positive, but uneven p orbitals, which aren't counted, often outweigh it."]}, "run_times": {"this_property": ["r²SCAN single point with electric field gradients (7 atoms, 338 k-points): 12 s on 4 vCPUs (AMD EPYC).", "r²SCAN single point (7 atoms, 338 k-points): 17 s on 4 vCPUs (AMD EPYC).", "Together these used 1.9 vCPU-minutes."]}}